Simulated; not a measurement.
{"material": "amorphous SiO₂/largely crystalline HfO₂ with an oxide layer of 75% Mo and 25% Tc", "family": "dipole layers between amorphous silica and largely crystalline hafnia", "design": {"dopant": "Tc", "codopant": "Mo", "share": 75}, "added_cations_1e14_per_cm2": {"Mo": 5.44, "Tc": 1.81}, "method": "Learned potentials made this structure. NEP89 quenched the two films, and PET-MAD relaxed them, and then, with every mass set to 25 u, melted the middle of the stack at 5000 K, held it at 3200 K for 4.5 ps, cooled it to 1400 K in 9 ps and then to 100 K, and relaxed it. r²SCAN at 500 eV (PAW, Γ point, dipole correction) then relaxed it for up to 12 steps, towards 0.12 eV/Å. Atoms tagged 0 stayed where the potentials put them, and those tagged 2 moved as one body. The undoped stacks' and crystalline oxides' values were calculated beforehand in the DFT code, with the same PAW files. A threshold shift is the vacuum step of a blank, which is the same stack with a layer of HfO₂, less this stack's. In trials with Tc alone, no chain of bonds joined the silica to the hafnia in 8 of 11 cells. The shift of such a cell is that of two separate faces with the oxide between them, and not of a bonded gate stack.", "check_against_measurements": "This method missed its check: for six elements, differences between mean shifts were 0.32 V off, where 0.25 was allowed and predicting no change gives 0.44. That supports a large change's direction, and not its size. The other quantities are unchecked. No measured shift was compared for Mo. No measured shift was compared for Tc.", "limits": "There is no silicon channel, gate metal or fixed charge, and the layer was put at the interface by hand. The potentials have no explicit long-range electrostatics. PET-MAD's energies favour large dipoles more than r²SCAN's do, so it probably exaggerates differences between layers. The slab's free faces can set its gap. The melt's height is fixed by an assumed volume for each oxide, which the added thickness mostly repeats.", "note": "This is one small glass. Its step scatters from glass to glass by 0.6 to 1.2 V, depending on the layer, so only the mean of many is a prediction. A state's shares are as the DFT code divides it among the atoms, and another division would give other shares.", "zero_of_the_shifts": "The blank only adds HfO₂ to HfO₂, which should shift nothing, yet its vacuum step lies 0.26 ± 0.05 V from that of the stack with no layer, for an unknown cause. So the zero of these shifts is unsure by about that much, and those from the blank were mostly more negative than the measured ones.", "left_out_of_the_mean_because": "the gap was under 0.2 eV", "r2SCAN": {"vacuum_step_hafnia_less_silica_eV": -2.819, "slab_gap_eV": 0.055, "highest_filled_state_shares": {"Si": 0.05, "O": 0.94, "Hf": 0.0, "Tc": 0.0, "Mo": 0.0}, "lowest_empty_state_shares": {"Si": 0.0, "O": 0.47, "Hf": 0.03, "Tc": 0.48, "Mo": 0.03}, "threshold_shift_V": 0.902, "largest_force_left_eV_per_angstrom": 0.25, "dopants": {"Mo": {"effective_coordination_number": 4.25, "oxygen_bond_angstrom": 1.792, "share_of_its_oxygens_on_Si": 0.12, "share_of_its_oxygens_on_Hf": 0.58}, "Tc": {"effective_coordination_number": 4.44, "oxygen_bond_angstrom": 1.779, "share_of_its_oxygens_on_Si": 0.2, "share_of_its_oxygens_on_Hf": 0.5}}, "Si_O_Si_bridges": 46, "oxygens_on_one_Si": 5, "O_O_bonds": 0}, "structure_from_the_learned_potentials": {"cell_angstrom": [10.5, 10.5, 31.0], "elements": "Si Si O O Si O Si O O O O O Si O O O Si O O O O Si O O Si O O O O O Si O O O O O O Si O O Si O O O Si O O O O O O Si O Si O O O Si O Si Si O Si Si Si Si Si O Si O Si O O O O Hf O Hf O O Hf O O Hf Hf Hf O Hf Hf O Hf O O O O O O O O Hf Hf O O O Hf Hf O Hf O O O O O Hf O O Hf Hf O O O Hf O O O O O Hf O O O Hf Hf O O O O Hf Hf Hf O O O O O O O Tc O O Mo O O O Mo Mo Mo O Tc O O O O Mo O O O Mo O O O O O O O O O", "tags": "111011001010100101001111001110011000111011100111001000000111101000000110222122221111121121111222212122212212221121122211112111211122212211212121111111111111111111111111111111111", "positions_angstrom": [[9.311, 4.646, 12.276], [1.255, 5.335, 10.824], [9.663, 7.833, 9.794], [8.092, 8.083, 7.678], [0.265, 2.981, 8.996], [8.541, 5.167, 13.628], [3.524, 4.917, 7.703], [3.116, 3.634, 6.759], [1.48, 9.414, 9.72], [4.098, 6.416, 5.211], [4.372, 3.111, 11.359], [0.769, 2.7, 5.782], [0.637, 8.18, 10.388], [2.774, 8.664, 6.181], [2.64, 6.227, 7.344], [7.652, 1.339, 9.606], [5.498, 5.743, 5.844], [0.557, 4.453, 9.612], [1.29, 6.825, 5.256], [4.812, 10.078, 5.775], [3.824, 8.599, 10.488], [4.153, 4.622, 10.708], [1.547, 6.855, 10.295], [3.393, 0.681, 10.594], [6.309, 0.128, 5.97], [5.06, 5.32, 7.35], [5.599, 8.227, 12.364], [4.509, 6.132, 11.274], [3.427, 4.559, 9.23], [6.863, 2.955, 7.413], [2.055, 2.389, 6.738], [5.155, 1.944, 9.144], [9.542, 7.484, 15.323], [10.346, 6.828, 7.597], [1.585, 2.335, 8.297], [8.13, 5.674, 8.691], [0.686, 0.931, 12.509], [7.394, 0.586, 11.035], [5.887, 0.953, 11.491], [6.619, 6.899, 5.788], [10.012, 1.828, 11.797], [10.341, 2.023, 10.229], [7.176, 6.892, 10.72], [3.594, 10.123, 8.21], [2.75, 7.057, 5.95], [8.245, 4.524, 11.081], [5.862, 4.624, 10.006], [7.55, 9.465, 11.07], [6.418, 1.572, 5.21], [9.166, 7.465, 5.356], [8.587, 1.098, 11.993], [3.431, 10.082, 6.604], [10.021, 4.987, 5.845], [7.791, 7.989, 6.07], [2.642, 0.963, 6.24], [6.151, 4.342, 5.236], [6.517, 0.387, 7.555], [4.221, 7.62, 11.724], [0.332, 8.634, 11.944], [3.073, 9.833, 9.736], [4.673, 1.701, 10.68], [9.66, 3.036, 7.766], [7.247, 5.378, 10.093], [9.029, 7.041, 8.517], [10.364, 6.546, 5.986], [6.956, 3.012, 5.78], [6.589, 1.735, 8.44], [8.534, 3.008, 5.383], [9.867, 3.431, 6.191], [9.944, 3.209, 12.61], [7.093, 8.091, 11.773], [7.341, 9.453, 5.517], [5.987, 7.422, 25.784], [8.379, 9.171, 23.776], [3.179, 0.421, 25.731], [5.664, 4.042, 20.191], [5.658, 2.172, 23.972], [9.796, 0.418, 24.262], [5.986, 0.422, 25.784], [3.13, 9.173, 23.774], [0.087, 7.631, 20.268], [9.526, 3.906, 22.137], [9.475, 2.211, 20.176], [2.817, 2.21, 21.676], [0.28, 3.888, 20.375], [7.131, 9.171, 25.361], [1.697, 3.948, 21.936], [8.162, 2.234, 21.657], [4.545, 7.422, 24.257], [4.212, 8.193, 15.806], [2.885, 5.597, 21.578], [3.282, 6.538, 17.854], [1.819, 5.195, 19.744], [5.658, 5.671, 23.972], [3.129, 2.173, 23.774], [0.737, 0.418, 25.787], [3.129, 5.675, 23.775], [7.493, 4.058, 18.706], [8.427, 3.923, 25.736], [8.222, 5.684, 21.686], [1.883, 5.669, 25.362], [5.986, 3.923, 25.785], [0.408, 9.17, 23.974], [4.351, 2.18, 20.323], [7.132, 5.671, 25.362], [1.882, 2.169, 25.362], [4.306, 0.287, 21.909], [7.132, 2.171, 25.362], [0.737, 3.92, 25.79], [3.178, 3.922, 25.73], [7.025, 3.935, 21.735], [4.289, 7.443, 22.122], [8.379, 2.173, 23.777], [2.776, 9.056, 21.597], [9.476, 0.44, 22.143], [3.179, 7.422, 25.733], [9.795, 7.419, 24.262], [4.546, 3.923, 24.258], [1.775, 0.423, 21.954], [1.077, 0.868, 15.685], [4.284, 3.963, 22.038], [4.05, 8.239, 17.882], [0.407, 5.67, 23.975], [6.171, 9.206, 20.725], [6.948, 7.388, 21.937], [9.43, 7.494, 22.139], [0.406, 2.17, 23.977], [1.474, 5.753, 17.753], [4.412, 5.785, 20.239], [1.679, 7.283, 21.648], [0.739, 7.419, 25.787], [1.884, 9.168, 25.361], [9.795, 3.919, 24.263], [1.346, 9.286, 20.151], [8.428, 7.422, 25.736], [8.428, 0.42, 25.734], [2.369, 9.376, 17.385], [8.013, 9.209, 21.739], [4.546, 0.423, 24.259], [0.249, 0.491, 20.491], [5.657, 9.172, 23.971], [6.95, 0.55, 21.849], [8.379, 5.674, 23.777], [6.758, 5.873, 20.193], [2.405, 4.1, 16.676], [2.545, 4.694, 11.473], [4.867, 3.826, 18.244], [5.525, 0.668, 20.442], [0.356, 7.207, 18.362], [3.0, 1.556, 17.76], [8.72, 3.99, 17.446], [8.544, 5.275, 16.23], [4.129, 5.708, 14.694], [1.48, 2.161, 20.144], [5.581, 7.372, 20.503], [3.8, 3.091, 17.037], [1.583, 0.46, 17.248], [3.137, 7.61, 12.953], [8.257, 6.698, 14.624], [9.579, 9.792, 14.263], [6.819, 7.013, 15.393], [4.649, 2.694, 15.642], [1.741, 6.582, 15.647], [3.201, 7.104, 14.771], [5.21, 0.045, 18.912], [0.048, 5.61, 11.921], [9.273, 9.23, 20.188], [0.507, 9.788, 13.379], [9.672, 5.705, 20.324], [6.688, 2.055, 20.051], [3.846, 8.474, 19.947], [1.78, 9.208, 14.372], [0.206, 0.533, 18.326], [8.601, 2.498, 16.671], [10.46, 4.174, 18.181], [5.83, 7.658, 18.706], [8.043, 7.693, 13.082]]}, "structure_after_r2SCAN": {"cell_angstrom": [10.5, 10.5, 31.0], "elements": "Si Si O O Si O Si O O O O O Si O O O Si O O O O Si O O Si O O O O O Si O O O O O O Si O O Si O O O Si O O O O O O Si O Si O O O Si O Si Si O Si Si Si Si Si O Si O Si O O O O Hf O Hf O O Hf O O Hf Hf Hf O Hf Hf O Hf O O O O O O O O Hf Hf O O O Hf Hf O Hf O O O O O Hf O O Hf Hf O O O Hf O O O O O Hf O O O Hf Hf O O O O Hf Hf Hf O O O O O O O Tc O O Mo O O O Mo Mo Mo O Tc O O O O Mo O O O Mo O O O O O O O O O", "tags": "111011001010100101001111001110011000111011100111001000000111101000000110222122221111121121111222212122212212221121122211112111211122212211212121111111111111111111111111111111111", "positions_angstrom": [[9.255, 4.666, 12.223], [1.245, 5.339, 10.798], [9.665, 7.828, 9.808], [8.092, 8.083, 7.678], [0.27, 3.014, 8.971], [8.425, 5.328, 13.492], [3.524, 4.917, 7.703], [3.116, 3.634, 6.759], [1.482, 9.425, 9.734], [4.098, 6.416, 5.211], [4.346, 3.105, 11.368], [0.769, 2.7, 5.782], [0.638, 8.189, 10.391], [2.774, 8.664, 6.181], [2.64, 6.227, 7.344], [7.667, 1.393, 9.6], [5.498, 5.743, 5.844], [0.566, 4.497, 9.563], [1.29, 6.825, 5.256], [4.812, 10.078, 5.775], [3.853, 8.566, 10.394], [4.131, 4.616, 10.709], [1.557, 6.871, 10.324], [3.41, 0.647, 10.618], [6.309, 0.128, 5.97], [5.06, 5.32, 7.35], [5.594, 8.254, 12.308], [4.464, 6.115, 11.351], [3.408, 4.573, 9.236], [6.863, 2.955, 7.413], [2.055, 2.389, 6.738], [5.158, 1.938, 9.157], [9.415, 7.595, 15.281], [10.346, 6.828, 7.597], [1.585, 2.335, 8.297], [8.13, 5.674, 8.691], [0.687, 1.042, 12.43], [7.387, 0.609, 10.992], [5.904, 0.991, 11.508], [6.619, 6.899, 5.788], [9.952, 1.896, 11.777], [10.299, 2.119, 10.232], [7.182, 6.867, 10.735], [3.594, 10.123, 8.21], [2.75, 7.057, 5.95], [8.222, 4.482, 11.018], [5.821, 4.651, 10.021], [7.485, 9.49, 10.903], [6.418, 1.572, 5.21], [9.166, 7.465, 5.356], [8.601, 1.035, 11.969], [3.431, 10.082, 6.604], [10.021, 4.987, 5.845], [7.791, 7.989, 6.07], [2.642, 0.963, 6.24], [6.151, 4.342, 5.236], [6.517, 0.387, 7.555], [4.221, 7.641, 11.665], [0.363, 8.658, 11.959], [3.077, 9.83, 9.716], [4.668, 1.699, 10.686], [9.66, 3.036, 7.766], [7.225, 5.367, 10.058], [9.029, 7.041, 8.517], [10.364, 6.546, 5.986], [6.956, 3.012, 5.78], [6.589, 1.735, 8.44], [8.534, 3.008, 5.383], [9.867, 3.431, 6.191], [9.8, 3.223, 12.674], [7.064, 8.148, 11.662], [7.341, 9.453, 5.517], [5.978, 8.153, 25.556], [8.37, 9.902, 23.549], [3.17, 1.152, 25.504], [5.608, 4.839, 19.826], [5.649, 2.903, 23.745], [9.787, 1.149, 24.034], [5.977, 1.154, 25.556], [3.121, 9.904, 23.547], [0.073, 8.356, 20.068], [9.479, 4.623, 21.923], [9.508, 2.94, 19.961], [2.897, 2.958, 21.431], [0.294, 4.616, 20.2], [7.122, 9.902, 25.134], [1.696, 4.661, 21.748], [8.176, 2.91, 21.447], [4.536, 8.153, 24.03], [4.254, 8.846, 15.621], [2.865, 6.328, 21.374], [3.187, 7.333, 17.697], [1.777, 5.965, 19.57], [5.649, 6.402, 23.744], [3.12, 2.904, 23.547], [0.728, 1.15, 25.56], [3.12, 6.406, 23.547], [7.345, 4.545, 18.575], [8.418, 4.654, 25.508], [8.179, 6.375, 21.45], [1.874, 6.4, 25.134], [5.977, 4.654, 25.558], [0.398, 9.902, 23.746], [4.576, 2.93, 20.14], [7.123, 6.402, 25.135], [1.873, 2.901, 25.134], [4.338, 1.0, 21.618], [7.122, 2.902, 25.135], [0.728, 4.651, 25.562], [3.169, 4.653, 25.503], [6.986, 4.531, 21.333], [4.298, 8.167, 21.903], [8.37, 2.904, 23.55], [2.779, 9.763, 21.388], [9.508, 1.161, 21.908], [3.17, 8.153, 25.506], [9.786, 8.15, 24.035], [4.537, 4.654, 24.03], [1.826, 1.171, 21.712], [0.953, 1.42, 15.426], [4.243, 4.706, 21.814], [4.034, 9.001, 17.652], [0.398, 6.401, 23.748], [6.23, 9.994, 20.412], [6.91, 8.142, 21.659], [9.386, 8.218, 21.906], [0.397, 2.901, 23.75], [1.397, 6.494, 17.549], [4.401, 6.508, 20.006], [1.663, 8.014, 21.474], [0.73, 8.151, 25.559], [1.874, 9.9, 25.134], [9.786, 4.65, 24.035], [1.353, 9.99, 19.946], [8.419, 8.153, 25.509], [8.419, 1.151, 25.507], [2.362, 10.102, 17.187], [8.03, 9.962, 21.519], [4.537, 1.154, 24.032], [0.311, 1.224, 20.259], [5.648, 9.904, 23.744], [6.924, 1.287, 21.762], [8.37, 6.405, 23.55], [6.759, 6.591, 19.928], [2.2, 4.814, 16.418], [2.513, 4.681, 11.476], [4.734, 4.577, 17.946], [5.58, 1.293, 20.147], [0.267, 7.926, 18.166], [2.984, 2.327, 17.344], [8.689, 4.364, 17.407], [8.396, 5.415, 16.043], [4.084, 6.209, 14.964], [1.56, 2.915, 19.913], [5.566, 8.088, 20.252], [3.696, 3.915, 16.645], [1.571, 1.172, 16.972], [3.129, 7.774, 12.889], [8.17, 6.859, 14.464], [9.703, 9.898, 14.285], [6.7, 7.148, 15.189], [4.531, 3.498, 15.253], [1.647, 7.247, 15.522], [3.202, 7.636, 14.74], [4.921, 0.685, 18.685], [0.022, 5.585, 11.888], [9.277, 9.97, 19.97], [0.56, 9.922, 13.295], [9.638, 6.411, 20.137], [6.914, 2.25, 19.584], [3.848, 9.127, 19.764], [1.954, 9.6, 14.25], [0.259, 1.274, 18.13], [8.693, 2.79, 16.831], [10.402, 4.86, 18.043], [5.832, 8.401, 18.491], [8.071, 7.91, 12.982]]}, "run_times": ["melt and quench of 2 cells with the learned potential PET-MAD, 64 runs (177 atoms): 2,484 to 8,202 s each on 4 vCPUs (AMD EPYC, Intel Xeon).", "r²SCAN relaxation, 128 runs (177 atoms): 149 to 1,150 s each on 16 vCPUs (AMD EPYC, Intel Xeon).", "HSE06 single point, 4 runs (177 atoms): 838 to 1,922 s each on 16 vCPUs (AMD EPYC, Intel Xeon)."]}